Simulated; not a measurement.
{"formula": "Ba3In2O5Se", "space_group": "P4/mmm", "property": "effective masses", "method": {"name": "r²SCAN without spin–orbit coupling or phonons, as the bare bands' conductivity masses, averaged over each edge's carriers at 300 K", "program": "The DFT code and BoltzTraP2 26.3.1", "known_error": "In our tests against HSE06 with spin–orbit coupling, r²SCAN's mean masses were 8% off for the electrons of 12 semiconductors and 13% off for the holes of nine, which were mostly too light."}, "notes": ["A carrier's mass is the harmonic mean over directions.", "The distance to the next band is the least at one k-point, among the states within 0.1 eV of the edge.", "Spin–orbit coupling on its heavy atoms can change the masses markedly.", "Values are capped at 50 mₑ. A heavier mass is only rough, and the interpolation's noise can make it far too light.", "The remaining notes are on the crystal's structure and ground state.", "The gap of an oxide of Zn, Cd, In or tetravalent Sn in r²SCAN is often half the real one."], "values": {"electron_mass_mₑ": 0.23, "electron_masses_by_direction_mₑ": {"in the ab plane": 0.24, "along c": 0.22}, "electron_density_of_states_mass_mₑ": 0.23, "effective_density_of_conduction_states_at_300_K_per_cm3": 2.7e+18, "conduction_bottom_at": "Γ", "distance_to_the_next_conduction_band_eV": 1.64, "hole_mass_mₑ": 1.2, "hole_masses_by_direction_mₑ": {"in the ab plane": 0.82, "along c": "over 50"}, "hole_density_of_states_mass_mₑ": 4.3, "effective_density_of_valence_states_at_300_K_per_cm3": 2.2e+20, "valence_top_at": "Γ", "distance_to_the_next_valence_band_eV": 0.0}, "structure": {"cell": {"a": 4.224, "c": 11.701}, "sites": [["Ba", "1a", 0, 0, 0], ["Ba", "2g", 0, 0, 0.3453], ["In", "2h", 0.5, 0.5, 0.1772], ["O", "1c", 0.5, 0.5, 0], ["O", "4i", 0, 0.5, 0.2004], ["Se", "1d", 0.5, 0.5, 0.5]], "relaxed_in": "r²SCAN", "starting_structure": "a calculated one, made by putting other elements into a structure from the Materials Project or the Crystallography Open Database and relaxing it with the learned potential PET-OMat"}, "ground_state": {"method": "r²SCAN", "program": "dft", "energy_above_hull_meV_per_atom": 0, "magnetic_order": "none"}, "notes_on_the_results": {"notes": ["Holes, whose edge lies at Γ: 0.82 mₑ in the ab plane and 200 along c, with a harmonic mean of 1.23. Their density-of-states mass, with all bands and valleys, is 4.26 mₑ. Two bands meet at the edge."]}, "run_times": {"this_property": ["r²SCAN single point with band energies, 2 runs (11 atoms, 128 k-points): 11 s (bands at 1 k-point) and 16 s (bands at 40 k-points) on 4 vCPUs (AMD EPYC).", "r²SCAN single point with band energies, 5 runs (11 atoms, 128 k-points): from 9 s (bands at 243 k-points) to 13 s (bands at 249 k-points) on 16 vCPUs (AMD EPYC), summing to 58 s.", "BoltzTraP2, band interpolation and Boltzmann transport (11 atoms, 3 bands, 622 irreducible k-points): 14 s on 4 vCPUs (AMD EPYC).", "Together these used 18 vCPU-minutes."]}}